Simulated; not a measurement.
{"formula": "NaVO2F2", "space_group": "P2_1", "property": "point defect", "of": {"defect": "Na vacancy"}, "method": {"name": "HSE06 supercell at one k-point, with the atoms held where r²SCAN left them after a search in PBEsol, and corrected for its size", "program": "VASP 6.6.1, with our DFT code for the band gap and the permittivities, and pydefect 0.10.1 for the correction"}, "notes": ["Charges from +1 to −1 were calculated, in a supercell of 72 atoms whose images lie 9.5 Å apart. There, at one mean-value k-point, away from Γ, VASP relaxed eight defect structures with PBEsol, and then, with r²SCAN, the best at each charge that the defect held. A relaxation stops, often at its first step in the second functional, once it is predicted to gain under 4 meV more in the first or 8 meV in the second, and that gain is counted. One that runs out of steps may have up to 50 meV left. The size correction (after Kumagai and Oba) uses a static permittivity of 6 to 23 by axis.", "In such a compound of V, HSE06's gap may be too wide as well as too narrow, and the levels' depths err with it.", "The remaining notes are on the crystal's structure and ground state.", "In a chromate or an alkali metal's vanadate, the gap in r²SCAN can be too wide, as four were by 15 to 23% in our tests."], "values": {"host_band_gap_eV": 3.86, "stable_charges": [0, -1], "transition_levels": [{"charges": "0/-1", "above_valence_band_eV": 1.3, "below_conduction_band_eV": 2.56}]}, "structure": {"cell": {"a": 6.38, "b": 3.532, "c": 7.151, "beta": 109.55}, "sites": [["Na", "2a", 0.1294, 0, 0.2143], ["V", "2a", 0.3638, 0.0394, 0.7854], ["O", "2a", 0.2162, 0.0427, 0.5582], ["O", "2a", 0.4065, 0.5116, 0.8598], ["F", "2a", 0.1237, 0.9988, 0.8873], ["F", "2a", 0.3587, 0.4985, 0.2423]], "relaxed_in": "r²SCAN", "starting_structure": "a measured one from the Crystallography Open Database"}, "ground_state": {"method": "r²SCAN", "program": "our DFT code", "energy_above_hull_meV_per_atom": 0, "magnetic_order": "none"}, "notes_on_the_results": {"notes": ["VASP then ran HSE06 on two of the defect's structures and on the perfect cell, with the atoms held. Those are the states that were stable in r²SCAN or might become so, and the hybrid hasn't tested any other charge. The valence-band top is the perfect cell's highest level, moved by r²SCAN's step from its k-point to the true top, and the gap of 3.9 eV is HSE06's by our DFT code.", "As the Fermi level rises through the gap, the defect's charge goes from 0 to −1. (0/−1) lies 1.30 eV above the valence-band top and 2.56 eV below the conduction-band bottom. No positive state was found to be stable in the gap.", "Counting from the valence-band top, the study from r²SCAN's energies, in the same gap, has (0/−1) at 1.17 eV.", "At a charge of −1, its 5 nearest F (at first 2.26 to 2.34 Å away) move about 0.1 Å outwards, and its nearest O (at first 2.34 Å away) moves about 0.05 Å outwards. At a charge of 0, with one unpaired electron and 79% of the atoms' spin on one O, its 5 nearest F (at first 2.26 to 2.34 Å away) move about 0.05 Å outwards, and its nearest O (at first 2.34 Å away) moves by under 0.05 Å on average."], "on_the_method": {"known_error": "This sort of defect wasn't checked systematically, but donors' levels deeper than 0.1 eV were 0.3 eV from measured ones on average, and anion vacancies' 0.5 eV."}}, "run_times": {"this_property": ["Our DFT code, r²SCAN single point (12 atoms, 60 k-points): 9 s on 4 vCPUs (AMD EPYC).", "Our DFT code, HSE06 single point with band energies (12 atoms, 60 k-points, bands at 4 k-points): 59 s on 16 vCPUs (AMD EPYC).", "Our DFT code, r²SCAN single point with band energies (12 atoms, 128 k-points, bands at 4 k-points): 13 s on 4 vCPUs (AMD EPYC).", "Our DFT code, r²SCAN DFPT Γ-point phonons, permittivity and Born charges with their ground state (12 atoms, 60 k-points, further k-points of its own for the field's response): 30 s on 16 vCPUs (AMD EPYC).", "pydefect, finite-size charge corrections, 8 runs: 2 to 3 s each on 4 vCPUs (AMD EPYC), summing to 23 s.", "Its runs, timed or not, include those on the perfect crystal, and the semilocal search for the defect's structures."]}}